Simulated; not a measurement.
{"formula": "ZrV4B2", "space_group": "Cmmm", "property": "orbital make-up of the electronic states", "method": {"name": "r²SCAN, with Löwdin's projections of the states", "program": "our DFT code", "known_error": "In our tests on 61 crystals, our DFT code and VASP agreed within 0.05 eV on a centre and 1 point on a share nine times in ten, but another choice of orbitals often changes a share by 10 to 60% of itself, and typically moves a centre by 0.1 eV, or by 0.3 for an early metal's d and 0.7 for a metal's p."}, "notes": ["Our DFT code projects the states on free atoms' orbitals, made orthogonal by Löwdin's method, and our own script averages over energy, so counts and shares are approximate.", "A shell's centre is the mean energy of the middle 80% of its filled states, over all its element's atoms, and its marks are the means around their 10% and 90% points. Its count includes its share of the bonds, so a formally empty shell has one too.", "Energies are from the Fermi level, and states are counted down to −17 eV. A shell may have gaps between its marks, so its centre is a mean and needn't be a level. Weight in a distant band can pull a mark far out, and the centre too.", "Densities of states are of both spins, and are converged to about 5%, except beside narrow peaks and in dips. Those at the Fermi level are averaged over about 0.1 eV, so beside a steep edge they take in its tail.", "The rest of the states lies in shells that aren't named, such as most elements' outer s, or in no orbital, as between the atoms. Most metals' empty p shells aren't projected on, so their neighbours' counts and shares take in part of that weight."], "caution": "The crystal's structure or ground state is in some doubt; see the notes after the results.", "structure": {"cell": {"a": 3.443, "b": 14.488, "c": 3.409}, "sites": [["Zr", "2a", 0, 0, 0], ["V", "4i", 0, 0.3287, 0], ["V", "4j", 0, 0.1705, 0.5], ["B", "4j", 0, 0.4386, 0.5]], "relaxed_in": "r²SCAN", "starting_structure": "a calculated one from the Alexandria database"}, "values": {"filled_shells": {"Zr 4d": {"electrons_per_atom": 3.0, "centre_eV": -2.52, "lower_mark_eV": -6.9, "upper_mark_eV": -0.6}, "V 3d": {"electrons_per_atom": 4.0, "centre_eV": -1.62, "lower_mark_eV": -3.4, "upper_mark_eV": -0.4}, "B 2p": {"electrons_per_atom": 2.6, "centre_eV": -3.09, "lower_mark_eV": -6.1, "upper_mark_eV": -1.2}}, "states_at_the_fermi_level_per_eV_per_atom": 0.51, "mean_states_per_eV_per_atom_in_ranges_from_the_fermi_level": {"−1.5 to 0 eV": 0.99, "−0.3 to 0 eV": 0.53, "0 to 0.3 eV": 0.55, "0 to 1.5 eV": 0.48}, "shares_at_the_fermi_level_percent": {"V 3d": 81, "Zr 4d": 7, "B 2p": 4, "the rest": 7}, "states_at_the_fermi_level_per_eV_per_atom_of_its_element": {"Zr 4d": 0.26, "V 3d": 0.73, "B 2p": 0.078}}, "ground_state": {"method": "r²SCAN", "program": "our DFT code", "energy_above_hull_meV_per_atom": 90, "magnetic_order": "antiferromagnetic", "kind_of_order_is_decided_in_this_method": false}, "notes_on_the_results": {"notes": ["Within 1.5 eV of the Fermi level the density of states, per eV and atom and averaged over about 0.1 eV, is highest (1.34) at −1.35 eV. It stays above half of that from −2.08 to −0.28 eV, which reaches beyond those 1.5 eV. Within 1.5 eV of the Fermi level it is lowest (0.35) at +0.95 eV.", "The remaining notes are on the crystal's structure and ground state.", "The magnetic order is undecided, since the lowest states are too close to rank with confidence. DFT often gives a metal weak moments that the real one lacks, so this one's may not be real."]}, "run_times": {"this_property": ["Our DFT code, r²SCAN single point with density of states (7 atoms, 1,210 k-points, 7,600-point k-mesh for the density of states, spin-polarised): 1.9 min on 16 vCPUs (AMD EPYC)."]}}